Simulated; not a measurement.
{"formula": "Ba2Mg3AgGe4", "space_group": "P-4m2", "property": "plasma frequency and Fermi velocity", "method": {"name": "r²SCAN", "program": "The DFT code and BoltzTraP2 26.3.1", "known_error": "In our tests on 28 metals, its plasma frequencies missed the measured ones by 13% in the median and were mostly too high, most of all in the magnets Fe and FeSn, at 1.7 and 2.6 times the measured."}, "notes": ["BoltzTraP2 interpolated the bands from 3570 irreducible k-points. The sums over the Fermi surface are at 300 K, without spin–orbit coupling. The plasma frequency is Drude's, unscreened. All electrons are taken to have one mean free path λ, which isn't calculated. Correlations that make electrons heavier are left out."], "values": {"plasma_frequency_eV": 3.97, "rms_fermi_velocity_1e5_m_per_s": 5.99, "resistivity_times_mean_free_path_1e-16_ohm_m2": 20.3, "lowest_plasma_frequency_eV": 2.26, "highest_plasma_frequency_eV": 4.6, "resistivity_times_mean_free_path_along_best_axis_1e-16_ohm_m2": 15.6, "resistivity_times_mean_free_path_along_worst_axis_1e-16_ohm_m2": 51.8}, "structure": {"cell": {"a": 4.664, "c": 11.193}, "sites": [["Ba", "2g", 0, 0.5, 0.2477], ["Mg", "1a", 0, 0, 0], ["Mg", "2g", 0, 0.5, 0.629], ["Ag", "1b", 0.5, 0.5, 0], ["Ge", "1c", 0.5, 0.5, 0.5], ["Ge", "1d", 0, 0, 0.5], ["Ge", "2g", 0, 0.5, 0.8704]], "relaxed_in": "r²SCAN", "starting_structure": "a calculated one from the Alexandria database"}, "ground_state": {"method": "r²SCAN", "program": "dft", "energy_above_hull_meV_per_atom": 88, "magnetic_order": "none"}, "notes_on_the_results": {"notes": ["The plasma frequency is 4.60 eV in the ab plane and 2.26 along c, with a root mean square of 3.97. On their own k-mesh, these sums have 0.41 states per eV and atom at the Fermi level.", "The resistivity times λ is 15.6 × 10⁻¹⁶ Ω m² in the ab plane and 51.8 along c, with a harmonic mean of 20.3."]}, "run_times": {"this_property": ["r²SCAN single point with band energies (10 atoms, 196 k-points, bands at 40 k-points): 24 s on 4 vCPUs (AMD EPYC).", "r²SCAN single point with band energies, 11 runs (10 atoms, 196 k-points): from 15 s (bands at 228 k-points) to 77 s (bands at 1,785 k-points) on 16 vCPUs (AMD EPYC), summing to 6.9 min.", "BoltzTraP2, band interpolation and Boltzmann transport, 5 runs (10 atoms, 6 bands): from 6 s (40 irreducible k-points) to 17 s (1,386 irreducible k-points) on 4 vCPUs (Intel Xeon), summing to 43 s.", "BoltzTraP2, band interpolation and Boltzmann transport (10 atoms, 6 bands, 3,570 irreducible k-points): 62 s on 32 vCPUs (Intel Xeon).", "Together these used 2.5 vCPU-hours."]}}